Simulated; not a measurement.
{"formula": "YPtGe2", "space_group": "Immm", "property": "optical response and colour of a metal", "method": {"name": "r²SCAN", "program": "dft", "known_error": "In our tests on 21 metals, its reflectance near 633 nm missed the measured one by 4 percentage points in the median, but by 19 to 28 in copper, TiN and AuAl₂, and in an earlier test by 38 in VN."}, "notes": ["The spectrum is that of independent particles, without local fields or spin–orbit coupling. The free electrons' damping isn't calculated, but taken as 0.1 eV. The transitions between bands are smeared by 0.1 eV, and their lifetimes, which would smooth peaks and dips, are left out.", "A reflectance is a flat surface's at normal incidence, and the colour is that of its mirror reflection in daylight. They and ε are means over polarisations. The film is free-standing and has that mean ε, and the sunlight is AM1.5G. The sphere is far smaller than the wavelength, and a value for a range is a mean over photon energy.", "The lowest plasmon is taken as the first energy at which ε₁ rises through zero with an ε₂ under 2, or under 5 if that zero is sharp. The strongest peak of energy loss can lie far higher. Over 8 eV ε₁ often grazes zero, so the plasmon can be many eV wide, and another zero could have counted. Its energy hasn't been tested against measurement."], "structure": {"cell": {"a": 4.323, "b": 8.699, "c": 16.436}, "sites": [["Y", "4g", 0, 0.2381, 0], ["Y", "4i", 0, 0, 0.2008], ["Pt", "8l", 0, 0.2474, 0.3518], ["Ge", "4i", 0, 0, 0.4275], ["Ge", "4j", 0.5, 0, 0.0739], ["Ge", "8l", 0, 0.3496, 0.2014]], "relaxed_in": "r²SCAN", "starting_structure": "a calculated one from the Materials Project"}, "values": {"unscreened_plasma_energy_of_free_electrons_eV": 3.47, "least_unscreened_plasma_energy_over_polarisations_eV": 2.47, "polarisation_of_plasmon_and_onset": "along a", "lowest_plasmon_eV": 16.96, "interband_onset_eV": null, "reflectance_percent": {"450 nm": 47, "550 nm": 48, "633 nm": 50, "650 nm": 50}, "permittivity_at_633_nm": {"ε1": 5.8, "ε2": 20}, "interband_ε2": {"0.5 eV": 32, "0.75 eV": 28, "1 eV": 20, "1.25 eV": 16, "1.5 eV": 19, "2 eV": 19, "3 eV": 15, "5 eV": 9.6}, "colour_CIELAB": {"L*": 75, "a*": 0, "b*": 1, "C*": 1}, "sunlight_absorbed_by_an_opaque_piece_percent": 49, "daylight_through_a_10_nm_film_percent": 24, "width_of_hyperbolic_range_eV": 0.0, "absorption_of_a_small_sphere_in_water_um2_per_um3": {"400 to 700 nm": 12, "700 to 1350 nm": 6.0}, "mean_interband_ε2_from_800_to_2500_nm": 22}, "ground_state": {"method": "r²SCAN", "program": "dft", "energy_above_hull_meV_per_atom": 0, "magnetic_order": "none"}, "notes_on_the_results": {"notes": ["The free electrons' plasma energy is 3.47 eV (4.2 along a, 2.5 along b and 3.5 along c). The plasmon is given for light polarised along a, where the crystal conducts best. That polarisation's ε₁ first rises through zero at 1.23 eV, but with an ε₂ of 10 that is too damped to count as a plasmon. The lowest zero that is sharp, or has little loss, is the plasmon at 16.96 eV.", "Up to 8 eV, the mean ε₂ of the transitions between bands has a local peak of 21 at 1.8 eV. For light polarised along a, the ε₂ of the transitions between bands is already over 1 at 0.3 eV, the lowest energy that is looked at, so no onset is given. A clear window, in which it stays under 1 just above the plasmon, is looked for only where the plasmon lies under 5 eV.", "At 633 nm, by axis, ε is 8.6 + 14i along a, 6.5 + 23i along b and 2.2 + 23i along c. Depending on the polarisation, it reflects 43% along a, 53% along b and 54% along c, a contrast of 11 points.", "Between 0.5 and 5 eV, a small sphere of it in water absorbs with its most prominent peak at 1.21 eV, where its cross-section for each volume is 7.0 μm² per μm³ and ε is −0.63 + 11i for the polarisation that absorbs most. By 5 eV that cross-section has risen further, to 52. The sphere's plasmon needs ε₁ near −3.5 and a small ε₂.", "From 2.52 eV to 3.67 eV, ε₁ is negative for one polarisation and positive for another, and that is the widest of several such stretches. But to count as hyperbolic it has to be larger in size than ε₂ in both, and no such range is 0.05 eV wide. Within that stretch it comes nearest at 3.12 eV, where ε is 6.2 + 18i along a, 5.0 + 16i along b and −1.0 + 14i along c."]}, "run_times": {"this_property": ["r²SCAN single point with independent-particle optics (16 atoms, 225 k-points, 130 empty bands): 24 min on 16 vCPUs (AMD EPYC)."]}}